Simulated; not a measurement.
{"formula": "TiPd4Zn3", "space_group": "Pmma", "property": "orbital make-up of the electronic states", "method": {"name": "r²SCAN, with Löwdin's projections of the states", "program": "our DFT code", "known_error": "In our tests on 61 crystals, our DFT code and VASP agreed within 0.05 eV on a centre and 1 point on a share nine times in ten, but another choice of orbitals often changes a share by 10 to 60% of itself, and typically moves a centre by 0.1 eV, or by 0.3 for an early metal's d and 0.7 for a metal's p."}, "notes": ["Our DFT code projects the states on free atoms' orbitals, made orthogonal by Löwdin's method, and our own script averages over energy, so counts and shares are approximate.", "A shell's centre is the mean energy of the middle 80% of its filled states, over all its element's atoms, and its marks are the means around their 10% and 90% points. Its count includes its share of the bonds, so a formally empty shell has one too.", "In our tests against measurement (in arXiv:1505.05245 and arXiv:2007.11150), r²SCAN put the d states of Zn and Cd 1.6 to 3.2 eV too high.", "Energies are from the Fermi level, and states are counted down to −12 eV, or −17 for Ti 3d and Zn 3d. A shell may have gaps between its marks, so its centre is a mean and needn't be a level. Weight in a distant band can pull a mark far out, and the centre too.", "Densities of states are of both spins, and are converged to about 5%, except beside narrow peaks and in dips. Those at the Fermi level are averaged over about 0.1 eV, so beside a steep edge they take in its tail.", "The rest of the states lies in shells that aren't named, such as most elements' outer s, or in no orbital, as between the atoms. Most metals' empty p shells aren't projected on, so their neighbours' counts and shares take in part of that weight."], "caution": "The crystal's structure or ground state is in some doubt; see the notes after the results.", "structure": {"cell": {"a": 8.903, "b": 5.7, "c": 4.514}, "sites": [["Ti", "2a", 0, 0, 0], ["Pd", "4h", 0, 0.2528, 0.5], ["Pd", "4k", 0.25, 0.2536, 0.0802], ["Zn", "2b", 0, 0.5, 0], ["Zn", "2e", 0.25, 0, 0.5757], ["Zn", "2f", 0.25, 0.5, 0.5787]], "relaxed_in": "r²SCAN", "starting_structure": "a guess, made by putting other elements into a known structure and scaling its cell"}, "values": {"filled_shells": {"Ti 3d": {"electrons_per_atom": 2.8, "centre_eV": -2.41, "lower_mark_eV": -5.3, "upper_mark_eV": -0.2}, "Pd 4d": {"electrons_per_atom": 9.4, "centre_eV": -3.55, "lower_mark_eV": -5.4, "upper_mark_eV": -2.1}, "Zn 3d": {"electrons_per_atom": 10.0, "centre_eV": -7.46, "lower_mark_eV": -7.8, "upper_mark_eV": -6.7}}, "states_at_the_fermi_level_per_eV_per_atom": 0.36, "mean_states_per_eV_per_atom_in_ranges_from_the_fermi_level": {"−1.5 to 0 eV": 0.37, "−0.3 to 0 eV": 0.4, "0 to 0.3 eV": 0.39, "0 to 1.5 eV": 0.6}, "shares_at_the_fermi_level_percent": {"Ti 3d": 41, "Pd 4d": 21, "Zn 3d": 1, "the rest": 37}, "states_at_the_fermi_level_per_eV_per_atom_of_its_element": {"Ti 3d": 1.19, "Pd 4d": 0.15, "Zn 3d": 0.006}}, "ground_state": {"method": "r²SCAN", "program": "our DFT code", "energy_above_hull_meV_per_atom": 20, "magnetic_order": "none"}, "notes_on_the_results": {"notes": ["Within 1.5 eV of the Fermi level the density of states, per eV and atom and averaged over about 0.1 eV, is highest (0.97) at the upper end of that range. Within 1.5 eV of the Fermi level it is lowest (0.21) at −1.20 eV.", "The remaining notes are on the crystal's structure and ground state.", "Another structure of this formula, one from Alexandria in space group I4/mmm, lies 13 meV per atom below the crystal."]}, "run_times": {"this_property": ["Our DFT code, r²SCAN single point with density of states (16 atoms, 192 k-points, 1,440-point k-mesh for the density of states): 34 s on 16 vCPUs (AMD EPYC)."]}}